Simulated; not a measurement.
{"formula": "Mo3Ni2N", "space_group": "P4_132", "property": "electron–phonon coupling and superconductivity", "method": {"name": "An attempt at harmonic phonons and their coupling to the electrons by linear response in r²SCAN, without spin–orbit coupling, and then at the isotropic Eliashberg equations, with an assumed μ* of 0.13, the conventional value (arXiv:cond-mat/9604124), which we take at the phonons' root mean square energy", "program": "dft"}, "notes": ["The DFT code relaxed the crystal again in r²SCAN, where its volume is the same. Linear response gave its harmonic phonons and their coupling to the electrons, on a mesh that stands for a supercell 11 Å wide. The electrons' smearing of 0.4 eV, with which the phonons were calculated, can hide a weak charge-density wave. For the sums over the Fermi surface, the phonons and their coupling were interpolated onto a much denser mesh."], "caution": "Some of these results are doubtful; see the notes after them.", "structure": {"cell": {"a": 6.609}, "sites": [["Mo", "12d", 0.125, 0.2003, 0.4503], ["Ni", "8c", 0.0666, 0.0666, 0.0666], ["N", "4a", 0.375, 0.375, 0.375]], "relaxed_in": "r²SCAN", "starting_structure": "a measured one from the Crystallography Open Database"}, "values": {"electron_phonon_coupling_lambda": null, "superconducting_temperature_K": null}, "ground_state": {"method": "r²SCAN", "program": "dft", "energy_above_hull_meV_per_atom": 0, "magnetic_order": "none"}, "notes_on_the_results": {"notes": ["No value is given. Its Fermi surface has features that are too fine for the mesh. There were 2 runs, in which the phonons' mesh, the k-points and the Fermi surface's mesh stood for supercells of the following widths. At 11, 34 and 92 Å, the Fermi surface wasn't well resolved, and λ was 0.25. At 11, 34 and 137 Å, the same happened. No larger mesh was tried, by our limits on a calculation's memory and time.", "The run's numbers follow all the same. They may be far off.", "Coupling: λ = 0.25, with 0.34 states per eV per atom at r²SCAN's Fermi level. The density of states is averaged over much less than 0.1 eV, and a mean over that range differs from it. The phonons that couple have a logarithmic mean of 24.2 meV and a root mean square of 31.4 meV, so λ⟨ω²⟩ = 247 meV². That product goes inversely as the mass of the atoms that move, so it weighs light atoms most, and compares the strength of scattering only between crystals of like masses. The highest phonon is 83.2 meV.", "Phonons under 22.5 meV give half of λ. By wavevector, the 42% of the zone that couples most strongly gives half. The three lowest of the 72 branches give 4%. By the atoms that move, Mo gives 0.15, Ni gives 0.08 and N gives 0.02.", "Transition: the isotropic Eliashberg equations give none down to 0.1 K with an assumed repulsion of μ* = 0.13, or even 0.10.", "The coupling makes the electrons 1 + λ = 1.25 times as heavy, and with that their heat capacity over the temperature is γ = 6.05 mJ/(mol K²) per formula unit. The bands alone give a plasma energy of E = 1.5 eV and a Fermi speed of v = 0.18 × 10⁶ m/s, in the mean over directions. With no isotropic transition, no gap, penetration depth or coherence length is given.", "With an eighth of the points on the mesh for the Fermi surface, λ comes out 1% higher. The density of states on the mesh for the Fermi surface is 16% above the converged one, so λ is probably about as much too high. The figure that is given for the states at the Fermi level is the converged one, and not the mesh's. These numbers are from the run at 11, 34 and 137 Å. At q = (0.5, 0, 0) and q = (0.5, 0.5, 0.5) in the reciprocal axes of the cell that is given, where a distortion would double the primitive cell, the phonons are merely interpolated, so an instability there could be missed.", "The remaining notes are on the crystal's structure and ground state.", "Learned potentials relaxed some other structures of this formula and put them higher, and DFT didn't calculate them, so one may still be lower."], "on_the_method": {"known_error": "In our tests on 39 superconductors it gave 0.3 to 5.5 times the measured transition temperature, and typically 1.3 times, on 20 its λ was typically 1.5 times the value inferred from experiment, and a few metals that hardly superconduct, or don't, got transitions of up to 12 K. Those runs had passed the checks that this one failed."}}, "run_times": {"this_property": ["r²SCAN single point (24 atoms, 32 k-points): 12 s on 4 vCPUs (AMD EPYC).", "r²SCAN single point (24 atoms, 500 k-points): 16 s on 16 vCPUs (AMD EPYC).", "r²SCAN relaxation (24 atoms, 128 k-points, 2 steps): 10 s on 16 vCPUs (AMD EPYC).", "r²SCAN DFPT electron–phonon coupling with its ground state, Boltzmann resistivity and Eliashberg equations, 2 runs (24 atoms, 108 k-points, 4-point q-mesh): 46 min (2,048-point fine k- and q-mesh) and 57 min (6,912-point fine k- and q-mesh) on 60 vCPUs (Intel Xeon).", "Together these used 103 vCPU-hours."]}}